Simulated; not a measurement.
{"formula": "CaAuGaAl", "space_group": "C2/m", "property": "plasma frequency and Fermi velocity", "method": {"name": "r²SCAN", "program": "The DFT code and BoltzTraP2 26.3.1", "known_error": "In our tests on 28 metals, its plasma frequencies missed the measured ones by 13% in the median and were mostly too high, most of all in the magnets Fe and FeSn, at 1.7 and 2.6 times the measured."}, "notes": ["BoltzTraP2 interpolated the bands from 7453 irreducible k-points. The sums over the Fermi surface are at 300 K, without spin–orbit coupling. The plasma frequency is Drude's, unscreened. All electrons are taken to have one mean free path λ, which isn't calculated. Correlations that make electrons heavier are left out."], "values": {"plasma_frequency_eV": 4.59, "rms_fermi_velocity_1e5_m_per_s": 7.66, "resistivity_times_mean_free_path_1e-16_ohm_m2": 18.9, "lowest_plasma_frequency_eV": 4.07, "highest_plasma_frequency_eV": 5.36, "resistivity_times_mean_free_path_along_best_axis_1e-16_ohm_m2": 13.9, "resistivity_times_mean_free_path_along_worst_axis_1e-16_ohm_m2": 24.1}, "structure": {"cell": {"a": 10.333, "b": 4.425, "c": 6.902, "beta": 90.87}, "sites": [["Ca", "4i", 0.0802, 0, 0.2585], ["Au", "4i", 0.2081, 0, 0.7508], ["Ga", "4i", 0.3721, 0, 0.4444], ["Al", "4i", 0.363, 0, 0.0575]], "relaxed_in": "r²SCAN", "starting_structure": "a calculated one from the Open Quantum Materials Database"}, "ground_state": {"method": "r²SCAN", "program": "dft", "energy_above_hull_meV_per_atom": 47, "magnetic_order": "none"}, "notes_on_the_results": {"notes": ["The plasma frequency is 5.36 eV along b, 4.21 at 19° from a and 4.07 at 19° from the normal to the ab plane, with a root mean square of 4.59. On their own k-mesh, these sums have 0.27 states per eV and atom at the Fermi level.", "The resistivity times λ is 13.9 × 10⁻¹⁶ Ω m² along b, 22.1 at 7° from a and 24.1 at 7° from the normal to the ab plane, with a harmonic mean of 18.9."]}, "run_times": {"this_property": ["r²SCAN single point with band energies, 13 runs (8 atoms, 288 k-points): from 7 s (bands at 148 k-points) to 32 s (bands at 1,864 k-points) on 16 vCPUs, summing to 3.6 min.", "BoltzTraP2, band interpolation and Boltzmann transport, 4 runs (8 atoms, 4 bands): from 6 s (148 irreducible k-points) to 39 s (2,620 irreducible k-points) on 4 vCPUs (AMD EPYC), summing to 67 s.", "BoltzTraP2, band interpolation and Boltzmann transport (8 atoms, 4 bands, 7,453 irreducible k-points): 2.8 min on 32 vCPUs (AMD EPYC).", "Together these used 2.5 vCPU-hours."]}}